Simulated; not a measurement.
{"formula": "HgZn2Se3", "space_group": "Cc", "property": "electronic permittivity and Born charges", "method": {"name": "HSE06 perturbation theory, with the ions held, on the structure from r²SCAN+rVV10", "program": "dft", "known_error": "In our tests of HSE06 on 19 crystals without moments, the electronic permittivity was typically 2% from the measured one, and at worst 35% too low."}, "notes": ["Those differ slightly, which adds to the error of any difference between the runs, and can by itself fail a check.", "The indices and the reflectance, at normal incidence, hold well below the gap and above the vibrations, and the polarisability is by Clausius and Mossotti's relation. A single permittivity is a mean over directions, and the single index and the reflectance follow from the mean electronic permittivity. The principal indices are listed lowest first, and the birefringence is their spread.", "Tensors have x along a and y in the plane of a and b, and a Born tensor is that of the atom at its site's listed position, with a row for each direction of the field. An element's sites are numbered in the structure's order.", "The structure's stability wasn't tested in HSE06.", "The values leave out spin–orbit coupling.", "The remaining notes are on the crystal's structure and ground state.", "Without spin–orbit coupling, a narrow gap in r²SCAN+rVV10 of a compound of Sb, Te, Hg or Tl can be too wide as well as too narrow.", "With spin–orbit coupling a gap in r²SCAN+rVV10 is usually too narrow, so it needn't be nearer the real one than the gap without."], "caution": "Some of these results are doubtful; see the notes after them.", "structure": {"cell": {"a": 7.094, "b": 12.335, "c": 7.073, "beta": 109.09}, "sites": [["Hg", "4a", 0, 0.0873, 0], ["Zn", "4a", 0.0025, 0.417, 0.0037], ["Zn", "4a", 0.0034, 0.2545, 0.5056], ["Se", "4a", 0.1055, 0.4184, 0.3698], ["Se", "4a", 0.1379, 0.2629, 0.8726], ["Se", "4a", 0.1405, 0.0947, 0.3961]], "relaxed_in": "r²SCAN+rVV10", "starting_structure": "a calculated one from the Alexandria database"}, "values": {"electronic_permittivity": 7.03, "refractive_index": 2.65, "principal_refractive_indices": [2.635, 2.652, 2.667], "birefringence": 0.032, "reflectance_below_the_gap": 0.205, "electronic_polarisability_Å3_per_formula_unit": 23.3, "electronic_permittivity_tensor": [[7.05, 0, 0.08], [0, 7.03, 0], [0.08, 0, 7.0]], "born_charges_e": [{"site": "Hg", "mean": 2.62, "tensor": [[2.62, -0.01, 0.02], [-0.02, 2.62, -0.14], [0, 0.14, 2.62]]}, {"site": "Zn1", "mean": 2.11, "tensor": [[2.14, 0.19, 0], [-0.19, 2.1, -0.03], [0.01, 0.04, 2.09]]}, {"site": "Zn2", "mean": 2.12, "tensor": [[2.11, 0.16, 0.01], [-0.22, 2.14, -0.14], [0.02, 0.18, 2.1]]}, {"site": "Se1", "mean": -2.26, "tensor": [[-2.23, 0, 0.01], [0.01, -2.3, 0.01], [-0.02, 0.04, -2.25]]}, {"site": "Se2", "mean": -2.25, "tensor": [[-2.26, 0.05, -0.01], [0.07, -2.23, 0], [0.03, 0.03, -2.24]]}, {"site": "Se3", "mean": -2.34, "tensor": [[-2.38, 0.05, -0.02], [0.06, -2.33, -0.04], [-0.04, 0, -2.33]]}]}, "ground_state": {"method": "r²SCAN+rVV10", "program": "dft", "energy_above_hull_meV_per_atom": 15, "magnetic_order": "none"}, "notes_on_the_results": {"notes": ["The field's first k-mesh was too coarse, so HSE06's response is from a finer one.", "Where the gap without exact exchange is narrow or closed, as it is here, HSE06's electronic permittivity can be far off."]}, "run_times": {"this_property": ["HSE06 single point (12 atoms, 3×3×3 k-mesh): 50 s on 16 vCPUs (AMD EPYC).", "HSE06 DFPT permittivity and Born charges with their ground state (12 atoms, 3×3×3 k-mesh): 13 min on 32 vCPUs (AMD EPYC).", "r²SCAN DFPT permittivity and Born charges with their ground state (12 atoms, 3×3×3 k-mesh): 2.1 min on 16 vCPUs (AMD EPYC).", "r²SCAN DFPT permittivity and Born charges with their ground state (12 atoms, 100 k-points, further k-points of its own for the field's response): 8 s on one H100 GPU.", "HSE06 DFPT permittivity and Born charges with their ground state (12 atoms, 5×5×5 k-mesh, further k-points of its own for the field's response): 31 min on 32 vCPUs (AMD EPYC).", "Together these used 24 vCPU-hours and 8 s of an H100."]}}